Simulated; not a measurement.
{"formula": "BaNiPtGe2", "space_group": "I-4m2", "property": "plasma frequency and Fermi velocity", "method": {"name": "r²SCAN", "program": "The DFT code and BoltzTraP2 26.3.1", "known_error": "In our tests on 28 metals, its plasma frequencies missed the measured ones by 13% in the median and were mostly too high, most of all in the magnets Fe and FeSn, at 1.7 and 2.6 times the measured."}, "notes": ["BoltzTraP2 interpolated the bands from 180 irreducible k-points. The sums over the Fermi surface are at 300 K, without spin–orbit coupling. The plasma frequency is Drude's, unscreened. All electrons are taken to have one mean free path λ, which isn't calculated. Correlations that make electrons heavier are left out."], "structure": {"cell": {"a": 4.295, "c": 11.651}, "sites": [["Ba", "2a", 0, 0, 0], ["Ni", "2c", 0, 0.5, 0.25], ["Pt", "2d", 0, 0.5, 0.75], ["Ge", "4e", 0, 0, 0.3485]], "relaxed_in": "r²SCAN", "starting_structure": "a calculated one from the Alexandria database"}, "values": {"plasma_frequency_eV": 4.47, "rms_fermi_velocity_1e5_m_per_s": 5.36, "resistivity_times_mean_free_path_1e-16_ohm_m2": 13.9, "lowest_plasma_frequency_eV": 3.3, "highest_plasma_frequency_eV": 4.96, "resistivity_times_mean_free_path_along_best_axis_1e-16_ohm_m2": 10.8, "resistivity_times_mean_free_path_along_worst_axis_1e-16_ohm_m2": 31.4}, "ground_state": {"method": "r²SCAN", "program": "dft", "energy_above_hull_meV_per_atom": 100, "magnetic_order": "none"}, "notes_on_the_results": {"notes": ["The plasma frequency is 4.96 eV in the ab plane and 3.30 along c, with a root mean square of 4.47. On their own k-mesh, these sums have 0.57 states per eV and atom at the Fermi level.", "The resistivity times λ is 10.8 × 10⁻¹⁶ Ω m² in the ab plane and 31.4 along c, with a harmonic mean of 13.9."]}, "run_times": {"this_property": ["r²SCAN single point with band energies, 3 runs (5 atoms, 400 k-points): from 30 s (bands at 87 k-points) to 60 s (bands at 320 k-points) on 4 vCPUs (Intel Xeon), summing to 2.2 min.", "BoltzTraP2, band interpolation and Boltzmann transport, 2 runs (5 atoms, 5 bands): 6 s (87 irreducible k-points) and 6 s (180 irreducible k-points) on 4 vCPUs (AMD EPYC).", "Together these used 9.7 vCPU-minutes."]}}